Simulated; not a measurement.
{"material": "amorphous Al₉₅Hf₅ oxide", "family": "amorphous high-κ oxides", "design": {"base": "Al", "second": "Hf", "second_percent": 5, "third": null, "third_percent": 0, "fourth": null, "fourth_percent": 0, "nitrogen": 0}, "nominal_atomic_percent": {"Al": 37.62, "Hf": 1.98, "O": 60.4}, "method": "One cell of this glass, which learned potentials quenched from the melt and DFT then relaxed. One cell's values scatter about the glass's. Springs kept the hot anions from pairing. So fast a quench leaves more disorder than a real glass has, and the composition may really crystallise or unmix. VASP then calculated the cells in r²SCAN+rVV10 at one k-point, without spin. A cell counts as relaxed if no force is over 0.15 eV/Å. A learned potential proposes how the ions follow a strain or a field, and directions in which it slides are pinned. That can leave one cell's modulus a fifth too high. The moduli are Voigt's averages, an upper bound. Neighbours are counted within 1.32 times the cation's usual distance to its three nearest anions, and their means are over the cations. The mean bond length averages each kind of bond's median. The formation energy is from the elements' crystals and molecules, whose runs had their own cutoff and k-meshes, with no correction. The electrons' responses are plain r²SCAN's. The spectrum is of independent electrons on a finer mesh, with the empty bands raised by HSE06's shift. Tauc's line is fitted where α is 30,000 to 200,000 per cm, and no gap is given where it ends well below the cells' lowest transitions. The index is at 633 nm, from ε∞ in a finite field, with that spectrum's dispersion.", "check_against_measurements": {"summary": "Against measurements on dense films and bulk glasses of oxides and oxynitrides, this method's mean error, and its root-mean-square error in a change, were: density 1% low and 5% (45 cases); Young's modulus 18% low and 21% (29 cases); index 1% high and 3% (34 cases); dielectric constant κ 3% low and 37% (76 cases); Tauc gap 13% low and 23% (31 cases, and 1 with no value). Over amorphous materials of all sorts, they were 1% high and 2% for 50 bond lengths, and 1% high and 13% for 53 coordination numbers. No formation energy or thermal conductivity was compared.", "properties": {"density": {"bar": "met", "least_change_taken_as_resolved": "12%"}, "Young's modulus": {"bar": "missed, with an error in a change of 21% (23% among films), against a bar of 11% and 64% for predicting no change", "least_change_taken_as_resolved": "26%"}, "refractive index": {"bar": "missed, with an error in a change of 4.1% among films, against a bar of 3.5% and 19% for predicting no change", "least_change_taken_as_resolved": "7%"}, "dielectric constant κ": {"bar": "missed, with an error in a change of 37% (45% among films), against a bar of 15% and 90% for predicting no change", "least_change_taken_as_resolved": "57%"}, "Tauc gap": {"bar": "missed, with an error in a change of 23%, against a bar of 9% and 39% for predicting no change", "least_change_taken_as_resolved": "26%"}, "mean bond length": {"bar": "missed, with an error in a change of 2.7% among films, against a bar of 2% and 22% for predicting no change", "least_change_taken_as_resolved": "4%"}, "mean coordination number": {"bar": "missed, with an error in a change of 13% (15% among films), against a bar of 10% and 69% for predicting no change", "least_change_taken_as_resolved": "17%"}}}, "atoms_in_the_cell": {"Al": 38, "Hf": 2, "O": 61}, "density_g_per_cm3": 3.491, "youngs_modulus_gpa": 155.5, "mean_coordination": 4.625, "mean_bond_length_angstrom": 1.821, "formation_energy_ev_per_atom": -3.255, "static_dielectric_constant": 8.48, "refractive_index": 1.686, "tauc_gap_ev": 5.739, "bulk_modulus_gpa": 124.652, "shear_modulus_gpa": 60.174, "electronic_dielectric_constant": 2.797, "hse06_gap_between_levels_at_gamma_ev": 5.092, "failures": [], "structure_from_the_learned_potential": {"cubic_cell_side_angstrom": 10.403, "positions_angstrom": {"Al": [[7.631, 6.662, 9.3], [9.277, 9.15, 8.906], [0.338, 0.472, 2.856], [4.207, 6.426, 1.379], [3.749, 8.892, 6.292], [4.493, 5.654, 9.211], [6.823, 3.476, 3.192], [5.515, 0.898, 2.15], [0.498, 8.651, 5.025], [8.239, 9.009, 1.113], [5.436, 0.716, 7.932], [0.525, 2.386, 7.405], [1.436, 5.616, 4.874], [5.892, 0.159, 4.925], [8.948, 10.381, 5.811], [9.619, 3.156, 4.463], [8.451, 1.274, 9.079], [7.337, 6.212, 2.418], [1.003, 9.468, 0.529], [1.826, 5.334, 8.038], [0.66, 2.204, 0.016], [5.879, 4.426, 7.357], [8.719, 4.051, 0.593], [1.791, 0.815, 5.276], [3.646, 0.872, 9.981], [8.498, 1.436, 1.827], [7.682, 5.235, 5.636], [1.504, 7.454, 2.407], [7.217, 2.425, 6.485], [0.885, 4.402, 2.239], [1.403, 9.6, 7.582], [0.038, 6.656, 0.091], [3.473, 3.299, 0.798], [3.569, 2.865, 7.258], [5.673, 8.928, 0.099], [7.726, 8.122, 4.076], [10.088, 6.753, 7.251], [2.922, 8.133, 9.572]], "Hf": [[4.73, 6.03, 4.347], [3.451, 2.815, 3.901]], "O": [[8.716, 7.566, 8.243], [4.476, 1.812, 1.006], [6.931, 1.89, 2.498], [1.679, 7.642, 0.382], [8.708, 5.659, 10.307], [7.453, 0.958, 5.447], [4.153, 7.459, 5.466], [1.009, 7.195, 4.152], [9.649, 2.119, 3.035], [0.463, 0.797, 1.008], [3.114, 6.744, 2.649], [7.288, 6.34, 4.209], [2.787, 9.828, 0.054], [4.817, 1.093, 3.792], [9.0, 10.397, 7.576], [9.705, 8.288, 0.284], [5.611, 6.38, 2.352], [0.443, 4.373, 3.972], [3.015, 6.43, 8.755], [0.054, 3.659, 0.871], [9.171, 5.919, 6.069], [7.59, 4.024, 7.145], [10.076, 2.16, 8.928], [1.839, 3.563, 7.731], [0.492, 6.04, 1.748], [2.387, 2.36, 10.193], [7.001, 1.567, 8.1], [8.263, 2.363, 0.269], [3.007, 8.896, 7.923], [6.333, 9.079, 4.245], [6.195, 5.777, 8.734], [7.077, 7.913, 10.394], [5.173, 10.164, 9.399], [5.86, 5.388, 5.906], [7.733, 4.517, 2.034], [1.277, 5.935, 6.533], [8.162, 7.731, 2.382], [0.614, 9.578, 9.131], [8.894, 10.221, 2.287], [5.416, 2.734, 6.505], [2.518, 3.702, 2.215], [0.423, 8.363, 6.79], [3.936, 1.551, 8.358], [6.117, 9.818, 1.51], [5.167, 3.902, 3.452], [4.459, 7.57, 0.019], [3.066, 4.824, 4.678], [2.317, 9.522, 5.448], [0.406, 6.031, 8.849], [1.048, 9.192, 2.395], [8.984, 8.73, 5.082], [1.322, 0.862, 7.046], [2.924, 2.215, 5.712], [7.871, 3.656, 4.618], [4.154, 4.901, 0.403], [0.111, 0.098, 4.762], [8.29, 10.196, 10.018], [4.277, 4.29, 8.1], [9.833, 2.493, 6.047], [5.045, 10.164, 6.453], [1.891, 1.399, 3.564]]}}, "structure_relaxed_by_dft": {"cubic_cell_side_angstrom": 10.39, "positions_angstrom": {"Al": [[7.62, 6.658, 9.287], [9.274, 9.144, 8.903], [0.336, 0.478, 2.848], [4.197, 6.413, 1.381], [3.734, 8.874, 6.278], [4.488, 5.653, 9.205], [6.819, 3.469, 3.184], [5.509, 0.894, 2.15], [0.496, 8.646, 5.018], [8.234, 9.003, 1.119], [5.421, 0.68, 7.933], [0.529, 2.385, 7.394], [1.446, 5.611, 4.87], [5.882, 0.143, 4.915], [8.934, 10.375, 5.806], [9.612, 3.156, 4.449], [8.431, 1.273, 9.054], [7.339, 6.205, 2.398], [1.009, 9.458, 0.531], [1.821, 5.325, 8.034], [0.661, 2.197, 0.003], [5.863, 4.435, 7.346], [8.711, 4.049, 0.585], [1.778, 0.824, 5.268], [3.641, 0.868, 9.97], [8.486, 1.432, 1.808], [7.669, 5.221, 5.628], [1.507, 7.446, 2.409], [7.169, 2.42, 6.47], [0.882, 4.387, 2.23], [1.406, 9.589, 7.569], [0.039, 6.654, 0.099], [3.477, 3.291, 0.797], [3.57, 2.86, 7.25], [5.664, 8.905, 0.116], [7.718, 8.097, 4.081], [10.076, 6.746, 7.243], [2.918, 8.125, 9.56]], "Hf": [[4.736, 6.028, 4.324], [3.447, 2.819, 3.906]], "O": [[8.709, 7.566, 8.24], [4.479, 1.805, 1.0], [6.924, 1.889, 2.485], [1.681, 7.632, 0.391], [8.694, 5.661, 10.301], [7.434, 0.956, 5.439], [4.127, 7.438, 5.457], [1.009, 7.187, 4.152], [9.637, 2.134, 3.01], [0.457, 0.795, 0.999], [3.114, 6.726, 2.66], [7.276, 6.316, 4.19], [2.79, 9.811, 0.065], [4.814, 1.086, 3.792], [8.98, 0.0, 7.573], [9.701, 8.288, 0.289], [5.614, 6.374, 2.333], [0.448, 4.373, 3.965], [3.005, 6.425, 8.749], [0.059, 3.657, 0.846], [9.141, 5.925, 6.069], [7.571, 4.01, 7.132], [10.061, 2.149, 8.911], [1.839, 3.556, 7.729], [0.491, 6.03, 1.75], [2.389, 2.347, 10.184], [6.966, 1.561, 8.085], [8.244, 2.368, 0.254], [3.008, 8.885, 7.914], [6.317, 9.045, 4.247], [6.185, 5.778, 8.722], [7.075, 7.904, 10.388], [5.167, 10.127, 9.393], [5.856, 5.404, 5.903], [7.735, 4.507, 2.031], [1.266, 5.919, 6.53], [8.16, 7.724, 2.386], [0.622, 9.567, 9.12], [8.89, 10.213, 2.293], [5.384, 2.76, 6.466], [2.517, 3.696, 2.209], [0.423, 8.352, 6.785], [3.942, 1.544, 8.348], [6.122, 9.802, 1.517], [5.166, 3.904, 3.447], [4.454, 7.553, 0.023], [3.068, 4.813, 4.683], [2.3, 9.512, 5.444], [0.403, 6.027, 8.848], [1.057, 9.184, 2.395], [8.973, 8.723, 5.079], [1.317, 0.859, 7.04], [2.909, 2.211, 5.71], [7.864, 3.648, 4.611], [4.149, 4.894, 0.405], [0.104, 0.108, 4.754], [8.287, 10.193, 10.014], [4.269, 4.287, 8.097], [9.854, 2.494, 6.023], [5.037, 10.137, 6.445], [1.884, 1.405, 3.557]]}}, "run_times": ["melt and quench on the learned potential PET-MAD-S 1.6 (with VASP's single points, to correct its pressure), 6 runs (101 atoms): 2,754 to 8,887 s each on 4 vCPUs (AMD EPYC, Intel Xeon).", "r²SCAN+rVV10 relaxation in VASP, 6 runs (101 atoms): 248 to 354 s each on 16 vCPUs (AMD EPYC, Intel Xeon).", "r²SCAN response to a field in VASP, 4 runs (101 atoms): 515 to 737 s each on 16 vCPUs (AMD EPYC, Intel Xeon).", "r²SCAN+rVV10 force constants in VASP, 4 runs (101 atoms): 408 to 792 s each on 16 vCPUs (AMD EPYC).", "r²SCAN+rVV10 elastic constants in VASP, 6 runs (101 atoms): 553 to 1,425 s each on 16 vCPUs (AMD EPYC, Intel Xeon).", "HSE06 levels in VASP, 4 runs (101 atoms): 92 to 135 s each on 16 vCPUs (AMD EPYC).", "r²SCAN optical spectrum in VASP, 4 runs (101 atoms): 349 to 609 s each on 16 vCPUs (AMD EPYC, Intel Xeon)."]}